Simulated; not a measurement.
{"formula": "C12H17ClN2OS", "space_group": "P-1", "property": "orbital make-up of the electronic states", "method": {"name": "r²SCAN+rVV10, with Löwdin's projections of the states", "program": "our DFT code", "known_error": "In our tests on 61 crystals, our DFT code and VASP agreed within 0.05 eV on a centre and 1 point on a share nine times in ten, but another choice of orbitals often changes a share by 10 to 60% of itself, and typically moves a centre by 0.1 eV, or by 0.3 for an early metal's d and 0.7 for a metal's p."}, "notes": ["Our DFT code projects the states on free atoms' orbitals, made orthogonal by Löwdin's method, and our own script averages over energy, so counts and shares are approximate.", "A shell's centre is the mean energy of the middle 80% of its filled states, over all its element's atoms, and its marks are the means around their 10% and 90% points. Its count includes its share of the bonds, so a formally empty shell has one too.", "Energies are from the valence-band top, and states are counted down to −12 eV. A shell may have gaps between its marks, so its centre is a mean and needn't be a level. Weight in a distant band can pull a mark far out, and the centre too.", "The shares of the highest filled and the lowest empty state are means over any states that are degenerate with them. Those within 0.3 eV can differ, since a flatter band nearby can outweigh that state.", "The rest of the states lies in shells that aren't named, such as most elements' outer s, or in no orbital, as between the atoms.", "The remaining notes are on the crystal's structure and ground state.", "In a crystal of molecules, the gap in r²SCAN+rVV10 was typically 35 to 45% narrower than by G₀W₀ in our tests."], "caution": "Some of these results are doubtful; see the notes after them.", "values": {"filled_shells": {"C 2p": {"electrons_per_atom": 2.8, "centre_eV": -5.21, "lower_mark_eV": -8.9, "upper_mark_eV": -1.7}, "H 1s": {"electrons_per_atom": 0.6, "centre_eV": -5.69, "lower_mark_eV": -9.7, "upper_mark_eV": -3.1}, "O 2p": {"electrons_per_atom": 4.7, "centre_eV": -5.2, "lower_mark_eV": -9.6, "upper_mark_eV": -1.5}, "N 2p": {"electrons_per_atom": 3.6, "centre_eV": -6.03, "lower_mark_eV": -10.3, "upper_mark_eV": -1.4}, "S 3p": {"electrons_per_atom": 3.9, "centre_eV": -3.24, "lower_mark_eV": -7.0, "upper_mark_eV": -1.1}, "Cl 3p": {"electrons_per_atom": 5.7, "centre_eV": -1.31, "lower_mark_eV": -2.0, "upper_mark_eV": -1.1}}, "shares_within_0.3_eV_of_the_valence_band_top_percent": {"C 2p": 68, "O 2p": 20, "N 2p": 6, "Cl 3p": 2, "H 1s": 1, "S 3p": 1, "the rest": 1}, "shares_within_0.3_eV_of_the_conduction_band_bottom_percent": {"C 2p": 53, "N 2p": 23, "S 3p": 9, "H 1s": 4, "O 2p": 1, "the rest": 10}, "shares_of_the_highest_filled_state_percent": {"C 2p": 68, "O 2p": 19, "N 2p": 7, "Cl 3p": 2, "H 1s": 1, "S 3p": 1, "the rest": 2}, "shares_of_the_lowest_empty_state_percent": {"C 2p": 58, "N 2p": 19, "S 3p": 8, "H 1s": 5, "O 2p": 1, "the rest": 10}}, "structure": {"cell": {"a": 6.782, "b": 7.869, "c": 12.895, "alpha": 73.83, "beta": 85.57, "gamma": 71.75}, "sites": [["C", "2i", 0.1004, 0.2373, 0.4629], ["C", "2i", 0.0936, 0.4654, 0.7105], ["C", "2i", 0.2315, 0.9579, 0.7497], ["C", "2i", 0.2789, 0.3072, 0.4117], ["C", "2i", 0.2512, 0.0944, 0.0485], ["C", "2i", 0.2444, 0.0047, 0.8534], ["C", "2i", 0.2424, 0.1828, 0.8544], ["C", "2i", 0.2464, 0.229, 0.9514], ["C", "2i", 0.2548, 0.8723, 0.9515], ["C", "2i", 0.2587, 0.9159, 0.0484], ["C", "2i", 0.2724, 0.348, 0.2898], ["C", "2i", 0.2555, 0.4167, 0.9512], ["H", "2i", 0.0846, 0.2336, 0.5481], ["H", "2i", 0.1199, 0.6155, 0.1887], ["H", "2i", 0.1204, 0.099, 0.454], ["H", "2i", 0.0795, 0.0345, 0.7108], ["H", "2i", 0.1167, 0.5277, 0.9145], ["H", "2i", 0.278, 0.4319, 0.4337], ["H", "2i", 0.2569, 0.1261, 0.1246], ["H", "2i", 0.2581, 0.7332, 0.9534], ["H", "2i", 0.282, 0.8184, 0.2065], ["H", "2i", 0.2708, 0.2244, 0.2669], ["H", "2i", 0.2498, 0.8104, 0.7646], ["H", "2i", 0.2709, 0.4236, 0.0335], ["H", "2i", 0.3501, -0.0075, 0.6927], ["H", "2i", 0.4074, 0.3881, 0.2536], ["H", "2i", 0.4236, 0.1995, 0.4434], ["H", "2i", 0.3894, 0.445, 0.9051], ["H", "2i", 0.3822, 0.2842, 0.708], ["O", "2i", 0.2722, 0.778, 0.1407], ["N", "2i", 0.0912, 0.5046, 0.2443], ["N", "2i", 0.2502, 0.315, 0.7537], ["S", "2i", 0.155, 0.6154, 0.5954], ["Cl", "2i", 0.3225, 0.8348, 0.3544]], "relaxed_in": "r²SCAN+rVV10", "starting_structure": "a measured one from the Crystallography Open Database"}, "ground_state": {"method": "r²SCAN+rVV10", "program": "our DFT code", "energy_above_hull_meV_per_atom": 142, "magnetic_order": "none"}, "notes_on_the_results": {"notes": ["What a shell has below the lowest energy that is counted, as in the 2s bands of N, O and F, is left out, so its count can be short. That limit may run through a band here, so the marks and centres of N 2p may depend on it."]}, "run_times": {"this_property": ["Our DFT code, r²SCAN+rVV10 single point with density of states (68 atoms, 48 k-points, 360-point k-mesh for the density of states): 1.7 min on 16 vCPUs (AMD EPYC)."]}}